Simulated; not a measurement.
{"formula": "BaZnSiO4", "space_group": "P6_3", "property": "band gap under pressure", "method": {"name": "r²SCAN, from cells of slightly less and more volume with the shape and atoms relaxed, at 0 K", "program": "dft", "known_error": "In our tests of r²SCAN on nine mostly stiff crystals without moments, the gap's dE/d ln V was on average 1.0 eV from the measured one and its dE/dP 7 meV per GPa, though a soft crystal's error per GPa can be many times that."}, "notes": ["The remaining notes are on the crystal's structure and ground state.", "The gap in r²SCAN is typically 20 to 30% too narrow, by our tests."], "caution": "Some of these results are doubtful; see the notes after them.", "structure": {"cell": {"a": 9.097, "c": 8.727}, "sites": [["Ba", "2a", 0, 0, 0], ["Ba", "2b", "1/3", "2/3", 0.0291], ["Ba", "2b", "1/3", "2/3", 0.5301], ["Zn", "6c", 0.0107, 0.3299, 0.2171], ["Si", "6c", 0.0119, 0.3399, 0.8185], ["O", "6c", 0.0657, 0.3486, 0.9979], ["O", "6c", 0.0882, 0.2344, 0.7297], ["O", "6c", 0.0957, 0.5349, 0.757], ["O", "6c", 0.1945, 0.7616, 0.3009]], "relaxed_in": "r²SCAN", "starting_structure": "a calculated one from the Materials Project"}, "values": {"gap_slope_with_pressure_meV_per_GPa": 42.0, "gap_slope_with_log_volume_eV": -3.48, "least_direct_gap_slope_with_log_volume_eV": -3.53, "hydrostatic_bulk_modulus_GPa": 82.8}, "ground_state": {"method": "r²SCAN", "program": "dft", "energy_above_hull_meV_per_atom": 10, "band_gap_eV": 4.29, "magnetic_order": "none"}, "notes_on_the_results": {"notes": ["With 2% less and more volume (steps of 0.02 in ln V), and the shape and atoms relaxed, the pressure changes by +1.71 and −1.60 GPa, which is a bulk modulus of 82.8 GPa. Each 1% of volume changes a by 0.30% and c by 0.40%.", "The r²SCAN gap changes by +71 meV when squeezed and by −68 meV when stretched, so dE/d ln V is −3.48 eV and dE/dP is 42.0 meV per GPa.", "The least direct gap changes by +72 meV when squeezed and by −69 meV when stretched, so its dE/d ln V is −3.53 eV and its dE/dP is 42.6 meV per GPa.", "Its elastic constants didn't settle whether the structure is mechanically stable, and these results are for it with its symmetry kept."]}, "run_times": {"this_property": ["r²SCAN relaxation in a fixed cell, 5 runs (42 atoms, 80 k-points): from 35 s (2 steps) to 56 s (5 steps) on 16 vCPUs (AMD EPYC), summing to 3.9 min.", "r²SCAN single point with band energies, 3 runs (42 atoms, 3×3×3 k-mesh, bands at 23 k-points): 29 to 30 s each on 16 vCPUs (AMD EPYC), summing to 88 s.", "Together these used 85 vCPU-minutes."]}}